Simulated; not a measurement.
{"step": "CH2CHCH* → CHCHCH* + H*", "face": "NiSi₂(111)", "about": "Part of a network of reactions for the thermal atomic layer deposition of NiSi2 on itself. The slab was cut from the crystal at rev-vdW-DF2's lattice (a = 5.437 Å), and is 10.9 Å thick, with its lowest 50% of atoms held and Si outermost. In rev-vdW-DF2 it had the lowest surface energy of 18 endings of 9 low-index faces that aren't polar, each in its smallest cell, at chemical potentials midway between those of the film's equilibria with its two neighbouring solids. In rev-vdW-DF2's tests of this slab with Cl, CO and an adatom, a finer k-mesh than the energies' moved an energy of adsorption by up to 0.02 eV (2.5%), a wider cell (where the site was the same) by 0.009 eV (1.1%), and more held layers by 0.01 eV (1.2%), where the percentages are of those energies' mean size.", "method": "Plane-wave PAW DFT in our DFT code. rev-vdW-DF2 made the structures and vibrations, from starts that learned potentials proposed, and r²SCAN+rVV10, optB88-vdW and RPBE are single points on those structures. optB88-vdW is close kin to rev-vdW-DF2, so their agreement shows little, and RPBE has no dispersion, so it binds large fragments too weakly. A star marks what is adsorbed. Each fragment is alone in its cell on a clean face, where a film that grows is crowded and rough. Energies are electronic, with no zero-point energy unless they say so. The slab is Ni36Si72, with its lowest 54 atoms held, in a cell of 1.15 nm² by 27.5 Å, with a dipole correction. Its k-mesh is 2×2 shifted for structures and 3×3 shifted for energies, which are extrapolated from a Gaussian smearing of 0.2 eV. Each energy had a search for lower electronic states. rev-vdW-DF2's also tested for a magnet, and the other methods have spin only where it found one. Wavenumbers are with the slab held still, so by the reduced mass the stretch of a bond to one of its atoms is too low, by up to about half where that atom is much the lighter. Reactants and products are each at their lowest found, and apart, from runs that aren't among those timed here. Atoms count as bonded within 1.22 times the sum of their covalent radii plus 0.1 Å, and hollows of different stacking aren't told apart.", "search": "The learned potential PET-MAD began 18 scans and 40 guesses with the bonds half made, and refined the lowest, which it also tried at 24 other places. Another learned potential climbed from 32 copies of the lowest tops. DFT tried 3 of the lowest paths, and a lower one may exist. Moves between sites and conformers are taken to be faster than the step. One calculator jumped between all these structures, which is the likely cause of any warning on its trajectory's energy.", "known_errors": ["Against 15 barriers of small molecules on Ru, Rh, Ir and NiAl, derived from measurements (three are those of functionals that match molecular beams, one of them RPBE), the mean absolute error was 0.41 eV (46% of the mean size) in rev-vdW-DF2, 0.50 (55%) in r²SCAN+rVV10, 0.35 (39%) in optB88-vdW and 0.16 (18%) in RPBE. On average rev-vdW-DF2 put the 7 from the gas 0.56 eV (77%) too low, the 5 splittings on the surface 0.29 eV (31%) too low and the 3 recombinations 0.28 eV (22%) too high. In rev-vdW-DF2, 29 differences between them of over 0.2 eV (0.87 on average) were 58% off, and 86% had the right sign. So rev-vdW-DF2 missed our pass mark (0.2 eV and 25%, with differences under 50% off and 85% right in sign). RPBE met it. Trends between faces are barely tested. No measured case had a halogen, a precursor or a large ligand, or was on Mo or a silicide.", "A random 162 steps were searched again on PET-MAD alone, about three times as hard and from another seed. In rev-vdW-DF2 its top was over 0.1 eV lower (about 14% of a typical barrier) in 24, and that much higher in 11. Only 10 of the lower ones were converged saddles that lead to the products, and those were at most 0.5 eV lower.", "As a test of the program alone, VASP made r²SCAN+rVV10 single points on the same structures for 1099 steps of smaller fragments without spin. Its barriers differed from our DFT code's by a mean 0.004 eV (0.6% of their mean size), and by at most 0.03."], "outcome": "The top is a saddle that was converged on DFT's forces, with a negative curvature along its mode. DFT relaxations from its two sides gave the structures before and after it. Those could stop at 0.05 eV/Å, so either may be a shelf and no true minimum.", "top_above_the_reactants_eV": {"rev-vdW-DF2": 1.17, "r²SCAN+rVV10": 1.2, "optB88-vdW": 1.24, "RPBE": 1.34, "range": "0.17 eV, 14% of their mean size (0.07 eV without RPBE)"}, "reaction_energy_eV": {"rev-vdW-DF2": 0.3, "r²SCAN+rVV10": 0.25, "optB88-vdW": 0.32, "RPBE": 0.43, "range": "0.18 eV, 55% of their mean size (0.07 eV without RPBE)", "signs": "agree"}, "rates": {"about": "By transition-state theory, at kT/h over the highest in free energy of the top and the two sides, with no tunnelling, diffusion or count of equivalent paths. Where two fragments meet, a constant is per site, and is to be multiplied by both coverages. The adsorbate's atoms vibrate harmonically on a rigid slab, with imaginary modes and those under 50 cm⁻¹ raised to that, which understates the entropy of what is loosely bound.", "°C": [200, 300, 400], "forward": {"rev-vdW-DF2_zero_point_change_to_the_top_eV": -0.17, "rev-vdW-DF2_prefactor_over_the_top_at_300_°C_per_s": "3.0e+12", "log10_rate_constant_per_s": {"rev-vdW-DF2": [1.8, 3.7, 5.1], "r²SCAN+rVV10": [1.5, 3.5, 4.9], "optB88-vdW": [1.0, 3.1, 4.5], "RPBE": [0.0, 2.2, 3.8], "range": [1.8, 1.5, 1.3], "range_without_RPBE": [0.8, 0.6, 0.6]}}, "backward": {"rev-vdW-DF2_zero_point_change_to_the_top_eV": -0.07, "rev-vdW-DF2_prefactor_over_the_top_at_300_°C_per_s": "8.2e+12", "log10_rate_constant_per_s": {"rev-vdW-DF2": [4.4, 5.9, 7.0], "r²SCAN+rVV10": [3.6, 5.2, 6.4], "optB88-vdW": [3.8, 5.4, 6.6], "RPBE": [3.9, 5.5, 6.6], "range": [0.8, 0.7, 0.6], "range_without_RPBE": [0.8, 0.7, 0.6]}}}, "in_rev-vdW-DF2": {"apart": {"CH2CHCH*": "C to 1 Si (×2)", "CHCHCH*": "C to 1 Si; C to 1 Ni and 1 Si", "H*": "H to 1 Si"}, "along_the_path": {"before": {"eV_against_the_top_on_the_structures_mesh": -1.16, "parting_C5–H6_Å": 1.11, "bonded": "C to 1 Si (×2)"}, "top": {"eV_against_the_top_on_the_structures_mesh": 0.0, "parting_C5–H6_Å": 1.72, "bonded": "C to 1 Si; C to 1 Ni and 1 Si; H to 1 Ni and 1 Si"}, "after": {"eV_against_the_top_on_the_structures_mesh": -1.0, "parting_C5–H6_Å": 2.81, "bonded": "C to 1 Si; C to 1 Ni and 1 Si; H to 1 Si"}}, "at_the_top": {"bonds_to_the_slab_Å": {"C1–Si(s)": [1.87], "C5–Si(s)": [1.87], "C5–Ni(s)": [2.2], "H6–Si(s)": [1.64], "H6–Ni(s)": [1.78]}, "own_bonds_Å": {"C1–H2": 1.09, "C1–C3": 1.35, "C3–H4": 1.1, "C3–C5": 1.47, "C5–H7": 1.1}, "bader_charge_e": -1.75, "bader_charges_e": {"C1": -0.71, "H2": 0.04, "C3": -0.01, "H4": 0.04, "C5": -0.82, "H6": -0.34, "H7": 0.05}, "work_function_eV": {"clean": 4.74, "with_it": 4.41}, "d_band_centre_of_the_bonded_atoms_when_clean_eV": -2.67, "largest_move_of_a_slab_atom_Å": 0.19, "wavenumbers_cm-1": "593i 133 209 283 345 478 499 578 684 716 908 920 989 1094 1196 1282 1314 1517 2935 2994 3051", "structure_Å": "C1 0.00 0.00 1.80; H2 -0.79 -0.32 2.49; C3 0.91 0.92 2.19; H4 0.87 1.30 3.23; C5 2.00 1.44 1.36; H6 2.81 0.00 0.88; H7 2.95 1.56 1.91; Si(s) 0.00 -0.59 0.02; Ni(s) 1.99 0.50 -0.62; Si(s) 1.93 2.77 0.05; Si(s) 4.02 -0.74 0.06"}}, "run_times": ["a search for a fragment's poses with the learned potential PET-MAD (115 atoms): 805 s on 16 vCPUs (Intel Xeon).", "a search for a step's saddles with the learned potential PET-MAD (115 atoms): 1,899 s on 16 vCPUs (AMD EPYC).", "rev-vdW-DF2 search for a saddle and its ends in our DFT code, with the learned potential PET-MAD choosing the steps (115 atoms): 1,377 s on 16 vCPUs (AMD EPYC).", "rev-vdW-DF2 relaxation of a slab in our DFT code (108 atoms): 33 s on 16 vCPUs (AMD EPYC).", "rev-vdW-DF2 single point on a slab in our DFT code, with a search for lower electronic states, 3 runs (108 to 115 atoms): 26 to 373 s each on 16 vCPUs (AMD EPYC).", "r²SCAN+rVV10 single point on a slab in our DFT code, with a search for lower electronic states, 2 runs (108 to 115 atoms): 128 to 183 s each on 16 vCPUs (AMD EPYC).", "optB88-vdW single point on a slab in our DFT code, with a search for lower electronic states, 2 runs (108 to 115 atoms): 47 to 96 s each on 16 vCPUs (AMD EPYC).", "RPBE single point on a slab in our DFT code, with a search for lower electronic states, 2 runs (108 to 115 atoms): 45 to 71 s each on 16 vCPUs (AMD EPYC).", "searches for saddles and their ends with a learned potential, and not DFT (115 atoms): 25 s on one shared H100.", "rev-vdW-DF2 force constants of an adsorbate by finite differences in our DFT code, 2 runs (115 atoms): 284 to 656 s each on 16 vCPUs (AMD EPYC)."]}